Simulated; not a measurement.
{"formula": "RhPt2Cu", "space_group": "Cmmm", "property": "relaxed structure and formation energy", "method": {"name": "r²SCAN", "program": "dft", "known_error": "On alloys and other crystals with few anions or none in our tests, it missed measured formation enthalpies by 0.05 eV per atom and volumes by 1.5% on average. Its competing phases and elements may have used any of our builds. Put on one zero, their energies agreed within 0.13 meV per atom in nine of ten, but about one magnetic run in fifty ended in another state."}, "notes": ["A learned potential took the relaxation's first steps, and DFT finished it. No distortion of lower symmetry was looked for, except any that an order of spins or orbitals brings, so the crystal may be unstable against one.", "The values with spin–orbit coupling rest on a further run, with no atom moved. All the others leave it out.", "The hull is built from a list of measured and predicted phases of these elements, in the same method. Most of those were relaxed by a learned potential and then loosely by DFT, which in a few left the potential's cell as it was.", "In our tests the cohesive energies of 22 transition metals missed by 0.4 eV per atom on average, and a compound carries its elements' errors in proportion.", "The states at the Fermi level are averaged over about 0.1 eV.", "The formation energy is relative to fcc Rh, fcc Pt and fcc Cu.", "Our list of phases has no other structure of this formula, so none was compared."], "structure": {"cell": {"a": 5.411, "b": 7.669, "c": 2.706}, "sites": [["Rh", "2a", 0, 0, 0], ["Pt", "4f", 0.25, 0.25, 0.5], ["Cu", "2b", 0.5, 0, 0]], "relaxed_in": "r²SCAN", "before_relaxation": {"source": "a calculated one from the Alexandria database", "space_group": "Cmmm", "cell": {"a": 5.457, "b": 7.764, "c": 2.739}, "sites": [["Rh", "2a", 0, 0, 0], ["Pt", "4f", 0.25, 0.25, 0.5], ["Cu", "2b", 0.5, 0, 0]]}}, "values": {"formation_energy_eV_per_atom": -0.121, "energy_above_hull_meV_per_atom": 0, "cohesive_energy_eV_per_atom": 5.29, "band_gap_eV": 0.0, "states_at_fermi_level_per_eV_per_atom": 0.81, "unenhanced_sommerfeld_coefficient_mJ_per_K2_per_mol_of_atoms": 1.91, "density_g_per_cm3": 16.46, "volume_Å3_per_atom": 14.04, "magnetic_order": "none", "formation_energy_with_spin_orbit_eV_per_atom": -0.118, "band_gap_with_spin_orbit_eV": 0.0, "states_at_fermi_level_with_spin_orbit_per_eV_per_atom": 0.82, "dimensions_of_bonding": 3, "is_polar": false, "nearest_neighbours_Å": {"Pt–Pt": 2.71, "Rh–Cu": 2.71}, "neighbours": {"Rh": "2 Cu at 2.71 Å, 2 Rh at 2.71 Å and 8 Pt at 2.71 Å [cuboctahedron]", "Pt": "4 Pt at 2.71 Å, 4 Rh at 2.71 Å and 4 Cu at 2.71 Å [cuboctahedron]", "Cu": "2 Rh at 2.71 Å, 2 Cu at 2.71 Å and 8 Pt at 2.71 Å [cuboctahedron]"}, "lowest_mixture_of_other_formulas": [{"formula": "Pt3Cu", "space_group": "Cmmm", "share_of_atoms": 0.438, "formation_energy_eV_per_atom": -0.141, "structure_is_from": "Alexandria"}, {"formula": "PtCu", "space_group": "R-3m", "share_of_atoms": 0.281, "formation_energy_eV_per_atom": -0.184, "structure_is_from": "the Materials Project"}, {"formula": "Rh8Pt", "space_group": "I4/mmm", "share_of_atoms": 0.281, "formation_energy_eV_per_atom": -0.012, "structure_is_from": "Alexandria"}], "energy_above_that_mixture_meV_per_atom": -4}, "notes_on_the_results": {"notes": ["The relaxed crystal is itself among the listed phases, one from Alexandria.", "No lower state came from starting with parallel or opposed spins."]}, "run_times": {"relaxation_and_ground_state": ["The learned potential PET-MAD, first guess at the structure, which DFT may not use (4 atoms): 13 s on 4 vCPUs (AMD EPYC).", "r²SCAN single point, 16 runs: from 7 s (4 atoms, 144 k-points, spin-polarised) to 25 s (8 atoms, 300 k-points, spin-polarised, light settings) on 4 vCPUs (AMD EPYC), summing to 3.6 min.", "r²SCAN relaxation (4 atoms, 704 k-points, 5 steps): 7 s on 4 vCPUs (AMD EPYC).", "r²SCAN relaxation (4 atoms, 3,456 k-points, 5 steps): 16 s on 16 vCPUs (AMD EPYC).", "r²SCAN single point with band energies (4 atoms, 768 k-points, bands at 553 k-points): 17 s on 4 vCPUs (AMD EPYC).", "r²SCAN single point with density of states (4 atoms, 2,592 k-points): 24 s on 4 vCPUs (AMD EPYC).", "r²SCAN+SOC single point with density of states (4 atoms, 2,592 k-points): 25 s on 16 vCPUs (AMD EPYC).", "Together these used 29 vCPU-minutes."]}}